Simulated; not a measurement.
{"formula": "C9H12Cl2NO4P", "space_group": "P-1", "property": "spin–orbit splittings at the band edges", "method": {"name": "r²SCAN with spin–orbit coupling", "program": "dft", "known_error": "In our tests on 11 semiconductors with no atom heavier than tellurium, r²SCAN's split-off energies were typically 5% under the measured ones (in Carrier and Wei, arXiv:cond-mat/0403409), while its gaps are usually too narrow, and its spin splittings have had only one test against measurement (Sakano et al., arXiv:1205.3005)."}, "notes": ["The bands, and so the gap, were made self-consistent with spin–orbit coupling, with no atom moved.", "The crystal has an inversion, which with time reversal keeps every level twofold, so no band's spins are split.", "Coordinates of k are in the reciprocal axes of the conventional cell.", "The remaining notes are on the crystal's structure and ground state.", "In a crystal of molecules, the gap in r²SCAN+rVV10 was typically 35 to 45% narrower than by G₀W₀ in our tests."], "values": {"r²SCAN_gap_without_the_coupling_eV": 2.72, "r²SCAN_gap_with_the_coupling_eV": 2.72, "valence_top_at": "near k = (−0.5, 0.42, 0.58)", "conduction_bottom_at": "zone-boundary point k = (0, 0, 0.5)", "valence_spin_splitting_meV": 0, "valence_spin_splitting_coefficient_α_eV_Å": 0, "conduction_spin_splitting_meV": 0, "conduction_spin_splitting_coefficient_α_eV_Å": 0}, "structure": {"cell": {"a": 7.716, "b": 7.825, "c": 11.054, "alpha": 97.23, "beta": 110.54, "gamma": 101.56}, "sites": [["C", "2i", -0.0086, 0.2307, 0.4868], ["C", "2i", 0.0296, 0.7738, 0.3953], ["C", "2i", 0.0691, 0.8685, 0.8079], ["C", "2i", 0.1003, 0.3523, 0.72], ["C", "2i", 0.1403, 0.3594, 0.4765], ["C", "2i", 0.1744, 0.3836, 0.3611], ["C", "2i", 0.1541, 0.3507, 0.1377], ["C", "2i", 0.2483, 0.4814, 0.7139], ["C", "2i", 0.2683, 0.4874, 0.5946], ["H", "2i", 0.0348, 0.9662, 0.7476], ["H", "2i", 0.0254, 0.7383, 0.1679], ["H", "2i", 0.1137, 0.8648, 0.5997], ["H", "2i", 0.0939, 0.9253, 0.9092], ["H", "2i", 0.0336, 0.3777, 0.062], ["H", "2i", 0.1485, 0.8703, 0.3913], ["H", "2i", 0.198, 0.8341, 0.8047], ["H", "2i", 0.1995, 0.2447, 0.0929], ["H", "2i", 0.2901, 0.4986, 0.3759], ["H", "2i", 0.2725, 0.4708, 0.1814], ["H", "2i", 0.347, 0.5776, 0.8029], ["H", "2i", 0.4532, 0.7148, 0.6638], ["P", "2i", 0.4022, 0.9332, 0.1979], ["O", "2i", 0.0864, 0.3557, 0.8368], ["O", "2i", 0.1898, 0.881, 0.1498], ["O", "2i", 0.4079, 0.6121, 0.5869], ["O", "2i", 0.4926, 0.8775, 0.7797], ["N", "2i", 0.0917, 0.2911, 0.2394], ["Cl", "2i", 0.4895, 0.1557, 0.6315], ["Cl", "2i", 0.4852, 0.7838, 0.0743]], "relaxed_in": "r²SCAN+rVV10", "starting_structure": "a measured one from the Crystallography Open Database"}, "ground_state": {"method": "r²SCAN+rVV10", "program": "dft", "energy_above_hull_meV_per_atom": 189, "magnetic_order": "none"}, "notes_on_the_results": {"notes": ["Without the coupling, neither edge is a threefold level that lies clear of the other bands, so no split-off energy is given.", "The remaining notes are on the crystal's structure and ground state.", "Its volume ends 7% smaller than in the measured structure from which it began. The calculation leaves out thermal and zero-point expansion."]}, "run_times": {"this_property": ["r²SCAN single point, 2 runs (58 atoms): 13 s (18 k-points) and 21 s (75 k-points) on 16 vCPUs (Intel Xeon).", "r²SCAN single point with band energies, 2 runs (58 atoms, 18 k-points): 8 s (bands at 29 k-points) and 22 s (bands at 108 k-points) on 16 vCPUs (AMD EPYC).", "r²SCAN+SOC single point with band energies (58 atoms, 18 k-points, with a search for the band edges over many further k-points): 38 s on 16 vCPUs (Intel Xeon).", "Together these used 27 vCPU-minutes."]}}